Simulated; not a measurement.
{"material": "HfN on diamond(111)", "family": "contacts to diamond", "design": {"semiconductor": "diamond", "face": "(111)", "contact": "HfN", "termination": null}, "name": "HfN on diamond(111)", "semiconductor": "diamond", "semiconductor_face": "(111)", "contact": "HfN", "contact_structure": "rock salt", "contact_space_group": "Fm-3m", "spin": "none, so any magnetic order is left out", "terminating_element": null, "segregated_element": null, "method": "Periodic cells of alternating semiconductor and contact, each with two interfaces and its own orientation of the contact, which takes the strain. The learned potential PET-MAD chose each cell's endings and arrangement. Our DFT code then relaxed all but the semiconductor's middle in r²SCAN (PAW, 480 eV). A barrier joins r²SCAN's Fermi level to the bulk's HSE06 band edges through the electrostatic potential in that middle, with spin–orbit coupling in the valence edge. It and the interface energy are means of the cell's two interfaces. The interface energy is against the bulk semiconductor and the strained contact, whose strain energy is the learned potential's, at the chemical potentials given, and against the pure element for any added atoms. A relaxation has settled once its forces are under 0.12 eV/Å and the next step promises under 0.03 eV, or once they are under 0.35 eV/Å and two steps have gained under 0.03 eV.", "check_against_measurements": {"summary": "This method failed its comparison with measurements on such contacts. Against published hole barriers of 38 contacts on bare or terminated diamond, it was 0.62 eV off (root mean square), and 0.31 eV too high on average. The difference between two contacts or terminations was 0.66 eV off, which ties with the 0.67 eV of predicting none. Compounds and interface energies are unchecked. That comparison came before terminated faces were made to keep their order, and a rerun of most of those cases was no better. The calculated gap is 5.30 eV, against a measured 5.47 (as quoted by Baumann and Nemanich, Journal of Applied Physics 83, 2072, 1998). So these values are this method's, and aren't known to be a real contact's.", "properties": {}}, "notes": ["with one cell, the barrier is that of the arrangement found, and another search could give a different one", "every interface is clean and at 0 K; the search lets the outer 3 to 4 Å of each crystal mix, which for a reactive metal can take up most or all of the contact, as that may be only 11 Å thick", "the search is short and can miss the lowest arrangement, and the barriers have no image lowering or band bending", "the k-mesh is shifted to leave out the zone's centre, so states at a band's very edge aren't sampled; a negative barrier means that the Fermi level lies in the band, and its size is rough", "VASP supplied the band edges' small steps from the k-mesh to the true extrema, and the spin–orbit shift"], "electron_barrier_eV": 4.19, "hole_barrier_eV": 1.1, "hse06_band_gap_eV": 5.3, "interface_energy_J_per_m2": 2.43, "values_are": "means over the cells", "cells_without_a_result": 0, "barrier_standard_error_eV": 0.14, "barrier_standard_error_is": "from the 0.14 eV by which such a contact's cells usually scatter", "chemical_potentials_against_the_elements_eV": {"C": 0.0, "Hf": -1.88, "N": -1.88}, "cells": [{"contact_face": "(100)", "contact_strains_percent": [0.1, -3.6], "area_angstrom2": 49.4, "formula": "C180Hf30N30", "electron_barrier_eV": 4.19, "hole_barrier_eV": 1.1, "interface_energy_J_per_m2": 2.43, "rough_electron_barriers_at_the_semiconductors_upper_and_lower_faces_from_the_field_in_its_middle_eV": [4.26, 4.12], "k_mesh": [6, 2, 1], "largest_force_eV_per_angstrom": 0.265, "relaxation_settled": true, "thickest_mixed_layer_angstrom": 0.0, "contact_atoms": 60, "contact_atoms_over_3.6_angstrom_from_the_semiconductors": 40, "structure_from_the_learned_potential": {"lattice_angstrom": [[0.0, 4.361, 0.0], [-11.33, -2.18, 0.0], [-4.558, -1.299, 35.405]], "species": ["N", "N", "N", "N", "N", "Hf", "Hf", "Hf", "Hf", "Hf", "N", "N", "N", "N", "N", "Hf", "Hf", "Hf", "Hf", "Hf", "C", "C", "C", "C", "C", "C", "C", "C", "C", "C", "C", "C", "C", "C", "C", "C", "C", "C", "C", "C", "C", "C", "C", "C", "C", "C", "C", "C", "C", "C", "C", "C", "C", "C", "C", "C", "C", "C", "C", "C", "C", "C", "C", "C", "C", "C", "C", "C", "C", "C", "C", "C", "C", "C", "C", "C", "C", "C", "C", "C", "C", "C", "C", "C", "C", "C", "C", "C", "C", "C", "C", "C", "C", "C", "C", "C", "C", "C", "C", "C", "C", "C", "C", "C", "C", "C", "C", "C", "C", "C", "C", "C", "C", "C", "C", "C", "C", "C", "C", "C", "C", "C", "C", "C", "C", "C", "C", "C", "C", "C", "C", "C", "C", "C", "C", "C", "C", "C", "C", "C", "C", "C", "C", "C", "C", "C", "C", "C", "C", "C", "C", "C", "C", "C", "C", "C", "C", "C", "C", "C", "C", "C", "C", "C", "C", "C", "C", "C", "C", "C", "C", "C", "C", "C", "C", "C", "C", "C", "C", "C", "C", "C", "C", "C", "C", "C", "C", "C", "C", "C", "C", "C", "C", "C", "C", "C", "C", "C", "C", "C", "Hf", "Hf", "Hf", "Hf", "Hf", "N", "N", "N", "N", "N", "Hf", "Hf", "Hf", "Hf", "Hf", "N", "N", "N", "N", "N", "N", "N", "N", "N", "N", "Hf", "Hf", "Hf", "Hf", "Hf", "N", "N", "N", "N", "N", "Hf", "Hf", "Hf", "Hf", "Hf"], "cartesian_positions_angstrom": [[-10.079, -1.176, -15.295], [-3.282, 1.004, -15.29], [-5.546, 3.185, -15.289], [-7.814, 1.008, -15.291], [-1.014, 3.189, -15.29], [-5.548, 1.004, -15.214], [-3.283, 3.184, -15.213], [-10.08, 1.004, -15.208], [-7.815, -1.173, -15.204], [-1.016, 1.007, -15.203], [-7.8, -1.15, -13.111], [-1.028, 1.033, -13.11], [-10.079, 0.986, -13.108], [-5.57, 0.999, -13.11], [-3.26, 3.179, -13.108], [-1.015, 3.224, -12.517], [-7.82, 1.042, -12.516], [-5.516, 3.169, -12.479], [-3.318, 0.988, -12.476], [-10.08, -1.213, -12.454], [0.002, 4.355, -10.556], [-8.818, 2.173, -10.556], [-2.488, 0.008, -10.546], [-6.325, 2.186, -10.542], [-5.003, -0.028, -10.531], [-3.805, 2.154, -10.526], [-7.531, 0.018, -10.516], [-1.283, 2.2, -10.516], [-10.073, -0.04, -10.499], [-7.563, -1.438, -10.054], [-1.25, 0.744, -10.053], [-8.815, 0.72, -10.047], [0.0, 2.902, -10.043], [-2.534, 2.917, -10.045], [-6.275, 0.731, -10.048], [-5.044, 2.89, -10.034], [-3.767, 0.709, -10.033], [-10.07, -1.476, -10.027], [-1.251, 0.73, -8.477], [-7.556, -1.446, -8.477], [-2.535, 2.913, -8.472], [-3.768, 0.726, -8.464], [-0.002, 2.918, -8.465], [-8.808, 0.727, -8.468], [-6.282, 0.732, -8.475], [-5.039, 2.898, -8.465], [-10.076, -1.466, -8.46], [-2.513, 1.457, -7.966], [-8.815, -0.731, -7.967], [-0.001, 1.46, -7.97], [-1.267, 3.635, -7.969], [-6.29, -0.726, -7.965], [-7.549, 1.458, -7.968], [-3.784, -0.724, -7.96], [-10.067, 1.45, -7.957], [-5.031, 1.451, -7.959], [-8.802, -0.731, -6.422], [-2.518, 1.452, -6.42], [-11.324, -0.721, -6.423], [-1.257, 3.636, -6.424], [-6.294, -0.731, -6.419], [-3.78, 3.634, -6.417], [-10.071, 1.452, -6.415], [-5.027, 1.454, -6.417], [-7.547, 1.456, -6.422], [-1.259, 2.181, -5.916], [-2.516, -0.003, -5.91], [-7.548, 0.003, -5.911], [0.0, 0.005, -5.909], [-10.06, -0.003, -5.912], [-6.288, 2.177, -5.904], [-8.808, 2.177, -5.908], [-3.773, 2.183, -5.9], [-5.038, 0.0, -5.905], [-11.328, -2.181, -4.367], [-7.549, 0.002, -4.37], [-3.776, 2.181, -4.359], [-2.518, 0.001, -4.367], [-6.294, 2.18, -4.363], [-1.256, 2.182, -4.371], [-10.064, -0.003, -4.37], [-8.802, 2.179, -4.367], [-5.036, 0.0, -4.364], [-5.036, 2.909, -3.853], [-2.515, 2.908, -3.852], [-3.777, 0.726, -3.85], [0.006, 2.905, -3.853], [-1.257, 0.727, -3.853], [-8.808, 0.726, -3.852], [-10.064, -1.457, -3.854], [-6.292, 0.727, -3.85], [-7.548, 2.912, -3.851], [-5.036, 2.907, -2.313], [-2.518, 2.907, -2.313], [-3.777, 0.727, -2.313], [0.0, 2.907, -2.313], [-1.259, 0.727, -2.313], [-8.812, 0.727, -2.313], [-10.071, -1.454, -2.313], [-6.294, 0.727, -2.313], [-7.553, 2.907, -2.313], [-3.777, -0.727, -1.799], [-1.259, 3.634, -1.799], [-2.518, 1.454, -1.799], [-10.071, 1.454, -1.799], [0.0, 1.454, -1.799], [-7.553, 1.454, -1.799], [-8.812, -0.727, -1.799], [-5.036, 1.454, -1.799], [-6.294, -0.727, -1.799], [-3.777, -0.727, -0.257], [-1.259, 3.634, -0.257], [-2.518, 1.454, -0.257], [-10.071, 1.454, -0.257], [0.0, 1.454, -0.257], [-7.553, 1.454, -0.257], [-8.812, -0.727, -0.257], [-5.036, 1.454, -0.257], [-6.294, -0.727, -0.257], [-2.518, 0.0, 0.257], [0.0, 0.0, 0.257], [-1.259, 2.18, 0.257], [-8.812, 2.18, 0.257], [-10.071, 0.0, 0.257], [-6.294, 2.18, 0.257], [-7.553, 0.0, 0.257], [-3.777, 2.18, 0.257], [-5.036, 0.0, 0.257], [-2.518, 0.0, 1.799], [0.0, 0.0, 1.799], [-1.259, 2.18, 1.799], [-8.812, 2.18, 1.799], [-10.071, 0.0, 1.799], [-6.294, 2.18, 1.799], [-7.553, 0.0, 1.799], [-3.777, 2.18, 1.799], [-5.036, 0.0, 1.799], [-1.259, 0.727, 2.313], [-10.071, -1.454, 2.313], [0.0, 2.907, 2.313], [-7.553, -1.454, 2.313], [-8.812, 0.727, 2.313], [-5.036, 2.907, 2.313], [-6.294, 0.727, 2.313], [-2.518, 2.907, 2.313], [-3.777, 0.727, 2.313], [-1.256, 0.729, 3.854], [-10.076, -1.457, 3.85], [-0.004, 2.916, 3.856], [-7.55, -1.452, 3.855], [-8.808, 0.724, 3.85], [-5.037, 2.904, 3.849], [-6.295, 0.724, 3.855], [-2.524, 2.905, 3.853], [-3.779, 0.725, 3.848], [-2.519, 1.449, 4.367], [-3.784, 3.635, 4.364], [-5.034, 1.453, 4.364], [-8.816, -0.729, 4.362], [-10.067, 1.453, 4.361], [-1.267, 3.637, 4.366], [-6.291, -0.729, 4.367], [-7.553, 1.454, 4.366], [-11.327, -0.721, 4.363], [-3.782, 3.632, 5.905], [-5.032, 1.456, 5.909], [-10.076, 1.457, 5.903], [-2.519, 1.451, 5.917], [-6.299, -0.725, 5.913], [-8.816, -0.737, 5.91], [-7.551, 1.451, 5.914], [-1.262, 3.631, 5.913], [-11.325, -0.719, 5.909], [-5.042, 0.004, 6.411], [-11.332, 2.183, 6.414], [-10.066, 0.014, 6.41], [-2.532, -0.008, 6.422], [-3.772, 2.187, 6.415], [-8.814, 2.17, 6.418], [-1.253, 2.172, 6.428], [-6.282, 2.176, 6.422], [-7.568, -0.006, 6.426], [-10.075, 0.021, 7.976], [-5.048, 0.016, 7.982], [-3.77, 2.197, 7.981], [-11.329, -2.176, 7.992], [-6.281, 2.168, 7.995], [-2.537, -0.005, 7.996], [-8.815, 2.185, 7.995], [-1.253, 2.165, 8.005], [-7.567, -0.02, 8.003], [-10.072, -1.414, 8.446], [-1.28, 0.706, 8.464], [-7.53, 2.883, 8.469], [-3.811, 0.756, 8.473], [-5.009, 2.931, 8.477], [-6.331, 0.714, 8.492], [-2.492, 2.899, 8.495], [-0.001, 2.912, 8.504], [-8.821, 0.732, 8.504], [-10.102, -0.248, 10.405], [-3.344, 1.915, 10.425], [-5.541, -0.272, 10.434], [-7.842, 1.859, 10.47], [-1.038, 4.039, 10.472], [-3.288, -0.279, 11.056], [-10.106, 1.911, 11.056], [-5.596, 1.896, 11.058], [-1.05, 1.866, 11.057], [-7.823, -0.313, 11.059], [-1.041, 1.883, 13.151], [-7.841, -0.297, 13.154], [-10.106, 1.887, 13.158], [-3.308, -0.293, 13.163], [-5.574, 1.886, 13.165], [-1.04, 4.065, 13.236], [-7.84, 1.884, 13.239], [-5.572, -0.293, 13.238], [-3.308, 1.888, 13.239], [-10.105, -0.292, 13.244], [-3.306, -0.292, 15.47], [-1.041, 1.887, 15.47], [-7.838, -0.293, 15.471], [-5.574, 1.888, 15.471], [-10.106, 1.888, 15.471], [-5.574, -0.293, 15.579], [-3.308, 1.888, 15.579], [-10.106, -0.293, 15.58], [-7.841, 1.887, 15.58], [-1.042, 4.067, 15.578], [-3.306, 1.887, 17.884], [-1.04, 4.068, 17.884], [-7.836, 1.887, 17.884], [-5.573, -0.292, 17.885], [-10.105, -0.294, 17.885], [-5.572, 1.888, 17.775], [-3.307, -0.293, 17.776], [-10.105, 1.887, 17.777], [-7.839, -0.294, 17.777], [-1.042, 1.888, 17.776]]}, "structure_relaxed_in_r2scan": {"lattice_angstrom": [[0.0, 4.361, 0.0], [-11.33, -2.18, 0.0], [-4.556, -1.374, 35.479]], "species": ["N", "N", "N", "N", "N", "Hf", "Hf", "Hf", "Hf", "Hf", "N", "N", "N", "N", "N", "Hf", "Hf", "Hf", "Hf", "Hf", "C", "C", "C", "C", "C", "C", "C", "C", "C", "C", "C", "C", "C", "C", "C", "C", "C", "C", "C", "C", "C", "C", "C", "C", "C", "C", "C", "C", "C", "C", "C", "C", "C", "C", "C", "C", "C", "C", "C", "C", "C", "C", "C", "C", "C", "C", "C", "C", "C", "C", "C", "C", "C", "C", "C", "C", "C", "C", "C", "C", "C", "C", "C", "C", "C", "C", "C", "C", "C", "C", "C", "C", "C", "C", "C", "C", "C", "C", "C", "C", "C", "C", "C", "C", "C", "C", "C", "C", "C", "C", "C", "C", "C", "C", "C", "C", "C", "C", "C", "C", "C", "C", "C", "C", "C", "C", "C", "C", "C", "C", "C", "C", "C", "C", "C", "C", "C", "C", "C", "C", "C", "C", "C", "C", "C", "C", "C", "C", "C", "C", "C", "C", "C", "C", "C", "C", "C", "C", "C", "C", "C", "C", "C", "C", "C", "C", "C", "C", "C", "C", "C", "C", "C", "C", "C", "C", "C", "C", "C", "C", "C", "C", "C", "C", "C", "C", "C", "C", "C", "C", "C", "C", "C", "C", "C", "C", "C", "C", "C", "C", "Hf", "Hf", "Hf", "Hf", "Hf", "N", "N", "N", "N", "N", "Hf", "Hf", "Hf", "Hf", "Hf", "N", "N", "N", "N", "N", "N", "N", "N", "N", "N", "Hf", "Hf", "Hf", "Hf", "Hf", "N", "N", "N", "N", "N", "Hf", "Hf", "Hf", "Hf", "Hf"], "cartesian_positions_angstrom": [[-10.08, -1.13, -15.337], [-3.282, 1.051, -15.33], [-5.548, 3.231, -15.329], [-7.816, 1.056, -15.327], [-1.015, 3.237, -15.329], [-5.546, 1.051, -15.206], [-3.284, 3.231, -15.207], [-10.08, 1.048, -15.222], [-7.809, -1.123, -15.209], [-1.02, 1.059, -15.209], [-7.819, -1.101, -13.136], [-1.01, 1.082, -13.137], [-10.081, 1.021, -13.15], [-5.562, 1.039, -13.129], [-3.266, 3.218, -13.131], [-1.003, 3.265, -12.503], [-7.83, 1.082, -12.501], [-5.535, 3.217, -12.462], [-3.295, 1.035, -12.464], [-10.08, -1.174, -12.502], [0.001, 4.363, -10.559], [-8.816, 2.18, -10.559], [-2.489, 0.003, -10.544], [-6.321, 2.183, -10.541], [-5.006, -0.015, -10.521], [-3.804, 2.164, -10.52], [-7.519, 0.01, -10.53], [-1.293, 2.192, -10.529], [-10.07, -0.03, -10.529], [-7.56, -1.445, -10.061], [-1.253, 0.738, -10.054], [-8.812, 0.722, -10.063], [-0.001, 2.904, -10.064], [-2.538, 2.912, -10.042], [-6.274, 0.73, -10.046], [-5.042, 2.898, -10.026], [-3.768, 0.716, -10.024], [-10.071, -1.464, -10.032], [-1.256, 0.733, -8.474], [-7.56, -1.452, -8.484], [-2.531, 2.917, -8.47], [-3.772, 0.725, -8.464], [-0.001, 2.904, -8.476], [-8.813, 0.725, -8.479], [-6.283, 0.733, -8.476], [-5.047, 2.908, -8.465], [-10.071, -1.462, -8.472], [-2.52, 1.46, -7.97], [-8.812, -0.728, -7.977], [0.002, 1.451, -7.971], [-1.26, 3.636, -7.976], [-6.302, -0.722, -7.973], [-7.553, 1.453, -7.981], [-3.785, -0.725, -7.963], [-10.072, 1.453, -7.976], [-5.033, 1.457, -7.967], [-8.812, -0.727, -6.426], [-2.512, 1.458, -6.42], [-11.324, -0.73, -6.418], [-1.262, 3.636, -6.422], [-6.293, -0.725, -6.424], [-3.778, 3.632, -6.418], [-10.067, 1.452, -6.425], [-5.037, 1.457, -6.423], [-7.552, 1.453, -6.428], [-1.252, 2.182, -5.914], [-2.521, 0.004, -5.913], [-7.553, -0.001, -5.918], [0.002, -0.005, -5.916], [-10.067, 0.002, -5.913], [-6.296, 2.182, -5.914], [-8.81, 2.18, -5.916], [-3.777, 2.178, -5.912], [-5.034, 0.004, -5.914], [-11.327, -2.182, -4.369], [-7.551, -0.002, -4.373], [-3.773, 2.18, -4.369], [-2.517, -0.002, -4.368], [-6.29, 2.18, -4.369], [-1.255, 2.177, -4.369], [-10.067, -0.001, -4.368], [-8.809, 2.181, -4.37], [-5.035, 0.001, -4.371], [-5.032, 2.909, -3.855], [-2.514, 2.905, -3.855], [-3.775, 0.727, -3.856], [0.003, 2.906, -3.857], [-1.258, 0.723, -3.856], [-8.807, 0.727, -3.857], [-10.068, -1.454, -3.856], [-6.294, 0.726, -3.855], [-7.549, 2.906, -3.856], [-5.036, 2.907, -2.313], [-2.518, 2.907, -2.313], [-3.777, 0.727, -2.313], [0.0, 2.907, -2.313], [-1.259, 0.727, -2.313], [-8.812, 0.727, -2.313], [-10.071, -1.454, -2.313], [-6.294, 0.727, -2.313], [-7.553, 2.907, -2.313], [-3.777, -0.727, -1.799], [-1.259, 3.634, -1.799], [-2.518, 1.454, -1.799], [-10.071, 1.454, -1.799], [0.0, 1.454, -1.799], [-7.553, 1.454, -1.799], [-8.812, -0.727, -1.799], [-5.036, 1.454, -1.799], [-6.294, -0.727, -1.799], [-3.777, -0.727, -0.257], [-1.259, 3.634, -0.257], [-2.518, 1.454, -0.257], [-10.071, 1.454, -0.257], [0.0, 1.454, -0.257], [-7.553, 1.454, -0.257], [-8.812, -0.727, -0.257], [-5.036, 1.454, -0.257], [-6.294, -0.727, -0.257], [-2.518, 0.0, 0.257], [0.0, 0.0, 0.257], [-1.259, 2.18, 0.257], [-8.812, 2.18, 0.257], [-10.071, 0.0, 0.257], [-6.294, 2.18, 0.257], [-7.553, 0.0, 0.257], [-3.777, 2.18, 0.257], [-5.036, 0.0, 0.257], [-2.518, 0.0, 1.799], [0.0, 0.0, 1.799], [-1.259, 2.18, 1.799], [-8.812, 2.18, 1.799], [-10.071, 0.0, 1.799], [-6.294, 2.18, 1.799], [-7.553, 0.0, 1.799], [-3.777, 2.18, 1.799], [-5.036, 0.0, 1.799], [-1.259, 0.727, 2.313], [-10.071, -1.454, 2.313], [0.0, 2.907, 2.313], [-7.553, -1.454, 2.313], [-8.812, 0.727, 2.313], [-5.036, 2.907, 2.313], [-6.294, 0.727, 2.313], [-2.518, 2.907, 2.313], [-3.777, 0.727, 2.313], [-1.263, 0.729, 3.858], [-10.07, -1.45, 3.857], [0.001, 2.909, 3.86], [-7.553, -1.456, 3.858], [-8.812, 0.728, 3.859], [-5.035, 2.906, 3.854], [-6.29, 0.723, 3.857], [-2.518, 2.908, 3.857], [-3.777, 0.723, 3.854], [-2.521, 1.455, 4.367], [-3.779, 3.633, 4.364], [-5.032, 1.454, 4.364], [-8.81, -0.726, 4.366], [-10.07, 1.459, 4.366], [-1.258, 3.635, 4.369], [-6.295, -0.731, 4.367], [-7.549, 1.451, 4.367], [-11.332, -0.727, 4.365], [-3.783, 3.634, 5.908], [-5.032, 1.456, 5.908], [-10.069, 1.453, 5.918], [-2.519, 1.451, 5.917], [-6.294, -0.732, 5.916], [-8.813, -0.724, 5.918], [-7.552, 1.452, 5.92], [-1.265, 3.634, 5.923], [-11.331, -0.728, 5.918], [-5.042, 0.005, 6.409], [-11.33, 2.178, 6.42], [-10.074, 0.007, 6.414], [-2.533, -0.004, 6.421], [-3.771, 2.185, 6.411], [-8.81, 2.183, 6.42], [-1.255, 2.176, 6.422], [-6.284, 2.174, 6.419], [-7.556, -0.004, 6.421], [-10.073, 0.014, 7.975], [-5.045, 0.011, 7.969], [-3.77, 2.189, 7.97], [-11.327, -2.175, 8.008], [-6.273, 2.174, 7.989], [-2.539, -0.006, 7.992], [-8.81, 2.187, 8.005], [-1.252, 2.167, 8.002], [-7.565, -0.01, 7.999], [-10.066, -1.42, 8.472], [-1.291, 0.712, 8.474], [-7.516, 2.896, 8.472], [-3.807, 0.743, 8.464], [-5.008, 2.923, 8.466], [-6.327, 0.722, 8.484], [-2.49, 2.902, 8.488], [-0.001, 2.908, 8.505], [-8.818, 0.729, 8.5], [-10.103, -0.278, 10.446], [-3.317, 1.873, 10.409], [-5.557, -0.312, 10.407], [-7.855, 1.827, 10.438], [-1.027, 4.002, 10.452], [-3.29, -0.309, 11.074], [-10.106, 1.887, 11.093], [-5.585, 1.867, 11.072], [-1.035, 1.826, 11.081], [-7.844, -0.351, 11.077], [-1.044, 1.851, 13.152], [-7.833, -0.329, 13.15], [-10.103, 1.861, 13.165], [-3.309, -0.322, 13.15], [-5.571, 1.858, 13.148], [-1.038, 4.033, 13.268], [-7.839, 1.853, 13.269], [-5.572, -0.323, 13.27], [-3.306, 1.858, 13.27], [-10.104, -0.322, 13.277], [-3.306, -0.321, 15.472], [-1.04, 1.856, 15.476], [-7.838, -0.323, 15.475], [-5.572, 1.858, 15.473], [-10.104, 1.859, 15.479], [-5.572, -0.322, 15.611], [-3.306, 1.86, 15.611], [-10.104, -0.322, 15.613], [-7.837, 1.857, 15.612], [-1.041, 4.037, 15.612], [-3.306, 1.858, 17.94], [-1.04, 4.041, 17.944], [-7.837, 1.859, 17.946], [-5.572, -0.32, 17.944], [-10.104, -0.323, 17.947], [-5.572, 1.86, 17.806], [-3.306, -0.322, 17.805], [-10.104, 1.858, 17.808], [-7.838, -0.321, 17.807], [-1.04, 1.86, 17.807]]}}], "run_times": ["structure search with the learned potential PET-MAD, 4 runs (168 to 240 atoms): 1,005 to 1,942 s each on 16 vCPUs (AMD EPYC).", "r²SCAN relaxation in our DFT code (240 atoms): 741 s on 16 vCPUs (Intel Xeon).", "r²SCAN single point in our DFT code (240 atoms): 425 s on 16 vCPUs (AMD EPYC)."]}